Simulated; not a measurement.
{"formula": "KFe2Se3", "space_group": "Cmcm", "property": "electronic permittivity and Born charges", "method": {"name": "HSE06 perturbation theory, with the ions held, on the structure from r²SCAN, in its magnetic order and averaged over that order's domains", "program": "dft", "known_error": "In our tests of HSE06 on 15 magnetic insulators, beside four in which it gave no value or didn't finish, the electronic permittivity was typically 6% from the measured one, and no crystal's mean error was much over 10%, except in two compounds of Eu, whose values were 20 and 51% too high."}, "notes": ["The indices and the reflectance, at normal incidence, hold well below the gap and above the vibrations, and the polarisability is by Clausius and Mossotti's relation. A single permittivity is a mean over directions, and the single index and the reflectance follow from the mean electronic permittivity. The principal indices are listed lowest first, and the birefringence is their spread.", "Tensors have x along a and y in the plane of a and b, and a Born tensor is that of the atom at its site's listed position, with a row for each direction of the field. An element's sites are numbered in the structure's order.", "The structure's stability wasn't tested in HSE06.", "The remaining notes are on the crystal's structure and ground state.", "r²SCAN can choose the wrong magnetic order, or give one to a crystal that really has none."], "caution": "Some of these results are doubtful; see the notes after them.", "structure": {"cell": {"a": 9.346, "b": 11.753, "c": 5.694}, "sites": [["K", "4c", 0, 0.1664, 0.25], ["Fe", "8e", 0.355, 0, 0], ["Se", "4c", 0, 0.6227, 0.25], ["Se", "8g", 0.2185, 0.8849, 0.25]], "relaxed_in": "r²SCAN", "starting_structure": "a calculated one from the Materials Project"}, "values": {"electronic_permittivity": 6.12, "refractive_index": 2.47, "principal_refractive_indices": [2.126, 2.544, 2.715], "birefringence": 0.589, "reflectance_below_the_gap": 0.18, "electronic_polarisability_Å3_per_formula_unit": 23.5, "electronic_permittivity_tensor": [[6.47, 0, 0], [0, 4.52, 0], [0, 0, 7.37]], "born_charges_e": [{"site": "K", "mean": 1.48, "tensor": [[1.66, 0, 0], [0, 1.43, 0], [0, 0, 1.36]]}, {"site": "Fe", "mean": 1.22, "tensor": [[0.38, 0, 0], [0, 0.72, -0.46], [0, -0.48, 2.56]]}, {"site": "Se1", "mean": -0.56, "tensor": [[1.0, 0, 0], [0, -0.52, 0], [0, 0, -2.18]]}, {"site": "Se2", "mean": -1.68, "tensor": [[-1.71, -1.42, 0], [-0.66, -1.17, 0], [0, 0, -2.14]]}]}, "ground_state": {"method": "r²SCAN", "program": "dft", "energy_above_hull_meV_per_atom": 0, "magnetic_order": "antiferromagnetic"}, "notes_on_the_results": {"notes": ["Where the gap without exact exchange is narrow or closed, as it is here, HSE06's electronic permittivity can be far off.", "The remaining notes are on the crystal's structure and ground state.", "Without a U, the gap in r²SCAN of a compound with moments on an open d shell can be several times too narrow."]}, "run_times": {"this_property": ["HSE06 single point (24 atoms, 12 k-points, spin-polarised): 73 s on 16 vCPUs (AMD EPYC).", "HSE06 DFPT permittivity and Born charges with their ground state (24 atoms, 12 k-points, further k-points of its own for the field's response, spin-polarised): 18 min on 32 vCPUs (AMD EPYC).", "Together these used 9.8 vCPU-hours."]}}